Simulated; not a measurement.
{"formula": "Mg0.938Cr0.062S", "space_group": "Fm-3m", "property": "random alloy", "of": {"alloy": "Mg1-xCrxS", "x": 0.062}, "method": {"name": "r²SCAN on a special quasirandom cell of 64 atoms, at 0 K and without the entropy of mixing; the gap is HSE06's without spin–orbit coupling, from that cell's highest filled level to its lowest empty one", "program": "The DFT code, and icet 4.0 for the arrangement", "known_error": "In our tests on 44 magnetic insulators of 3d metals, HSE06 missed the measured gap, mostly an edge of absorption, by 0.7 eV on average, and was usually too wide."}, "notes": ["The gap is that of one small arrangement, whose outermost levels may lie on a few atoms, so it can differ in a larger cell.", "In our tests two codes' mixing energies differed by up to 1.3 meV per atom, which here would be 0.04 eV in the interaction parameter.", "The cell's spins were started in the antiferromagnetic order that was found for CrS. No other start was tried, so a lower state may exist, and a real alloy's spins may be disordered. The mixing energy is taken from each end member's own lowest state, which for MgS has no moments.", "Without a U, r²SCAN's gap in a compound with moments on an open d shell can be several times too narrow, or missing.", "HSE06 can hold up the moments of an open d shell, and open a false gap in a compound that is really a metal, or make a real gap far too wide.", "r²SCAN can choose the wrong magnetic order for an end member, or give one to a crystal that really has none.", "The cell holds only 2 Cr atoms, so it is a rough stand-in for a random alloy.", "The distances are means over each shared site's 6 nearest atoms.", "The formation energy is relative to hcp Mg, antiferromagnetic bcc Cr and orthorhombic S₈."], "values": {"band_gap_eV": 2.29, "mixing_energy_meV_per_atom": 12.8, "interaction_parameter_eV_per_shared_site": 0.438, "formation_energy_eV_per_atom": -1.615, "net_spin_moment_μB_per_atom": null, "mean_sizes_of_spin_moments_in_atomic_spheres_μB": {"Cr": 3.46}, "density_g_per_cm3": 2.75, "volume_Å3_per_atom": 17.57, "volume_above_vegards_law_percent": 0.3, "mean_nearest_neighbour_distances_Å": {"Mg–S": 2.6, "Cr–S": 2.58}}, "structure": {"cell": {"a": 5.199}, "sites": [[{"Mg": 0.938, "Cr": 0.062}, "4a", 0, 0, 0], ["S", "4b", 0.5, 0.5, 0.5]], "relaxed_in": "r²SCAN", "starting_structure": "one between the relaxed MgS and CrS, both begun in the structure of MgS, which is a measured one from the Crystallography Open Database"}, "ground_state": {"method": "r²SCAN", "program": "dft", "energy_above_hull_meV_per_atom": 13}, "notes_on_the_results": {"notes": ["The cell's net moment of 0.13 μB per atom doesn't count as a value, since it depends on how this one arrangement shares the atoms between the two directions of spin.", "The structure is the supercell's average, in MgS's symmetry, and the atoms lie up to 0.12 Å from its sites. A learned potential took the relaxation's first steps, and DFT finished it."]}, "run_times": {"this_property": ["r²SCAN single point, 2 runs (2 atoms): 4 s (6×6×6 k-mesh, spin-polarised) and 5 s (1,024 k-points) on 4 vCPUs (Intel Xeon).", "r²SCAN relaxation (2 atoms, 6×6×6 k-mesh, 4 steps): 3 s on 4 vCPUs (Intel Xeon).", "r²SCAN single point with band energies, 3 runs (2 atoms, 6×6×6 k-mesh): from 3 s (bands at 18 k-points) to 4 s (bands at 68 k-points) on 4 vCPUs (Intel Xeon), summing to 10 s.", "The learned potential PET-OMat, first guess at the structure, which DFT may not use (2 atoms): 10 s on 4 vCPUs (AMD EPYC).", "r²SCAN single point, 7 runs (spin-polarised): from 4 s (2 atoms, 12×12×12 k-mesh, light settings) to 19 s (8 atoms, 432 k-points, light settings) on 4 vCPUs, summing to 68 s.", "r²SCAN single point (64 atoms, 120 k-points, spin-polarised): 6.5 min on 16 vCPUs (Intel Xeon).", "r²SCAN relaxation, 3 runs (spin-polarised): from 11 s (2 atoms, 14×14×14 k-mesh, 6 steps) to 23 s (2 atoms, 19×19×19 k-mesh, 4 steps) on 4 vCPUs (Intel Xeon), summing to 54 s.", "r²SCAN relaxation, 3 runs (spin-polarised): from 7 s (4 atoms, 784 k-points, 6 steps) to 5.9 min (64 atoms, 48 k-points, 5 steps) on 16 vCPUs (Intel Xeon), summing to 6.2 min.", "r²SCAN single point with band energies, 3 runs (spin-polarised): from 9 s (4 atoms, 3,042 k-points, bands at 288 k-points) to 20 min (64 atoms, 120 k-points, bands at 106 k-points) on 16 vCPUs (Intel Xeon), summing to 34 min.", "The learned potential PET-OMat, relaxations of the shaken end members, with the choice of their supercell (64 atoms): 28 s on 4 vCPUs (AMD EPYC).", "icet and the learned potential PET-OMat, search for a special quasirandom structure, and its relaxation to start DFT from (64 atoms): 24 s on 4 vCPUs (AMD EPYC).", "r²SCAN relaxation, unconverged (64 atoms, 48 k-points, spin-polarised, 6 steps): 16 min on 16 vCPUs (Intel Xeon).", "HSE06 single point with band energies (64 atoms, 8 k-points, bands at 3 k-points, spin-polarised): 7.8 min on 32 vCPUs (Intel Xeon).", "Together these used 21 vCPU-hours.", "Its runs, timed or not, include those on its pure end members."]}}